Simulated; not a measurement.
{"subject": "Diffusion of La as an interstitial, or on a site beside an interstitial Hf atom, at charge +3, along the (110) twin boundary of HfO2 (monoclinic)", "series": ["Interstitials diffusing along the (110) twin boundary of HfO2 (monoclinic), in which the moving element or its charge changes", "Diffusion of La as an interstitial, or on a site beside an interstitial Hf atom, at charge +3, along grain boundaries of HfO2 (monoclinic), in which the boundary changes"], "method": "Plane-wave PAW r²SCAN, at a cutoff of 540 eV, with no spin–orbit coupling, zero-point energy, tunnelling or entropy. The periodic cell has 324 sites and one defect, 9.5 Å from its images. Its size is fixed, as are the atoms at its second boundary, 16.4 Å away. The perfect crystal's cell has 240 sites, and meshes that are about as dense. A learned potential proposed the defect's forms and the hops between them, some of several atoms at once, within about 4.5 Å of the boundary. An optimiser of ours then relaxed on r²SCAN's forces the forms that might be lowest, and the forms and saddles of the lowest routes, aiming at 0.03 eV/Å, on 2 k-points and with a Gaussian smearing of 0.01 eV. Those runs had no spin. Hops in which atoms pass from site to site in a ring round the cell were left out. Each relaxed hop was traced from end to end, in steps that move no atom by more than about 0.7 Å, so a short one may have no points but its ends and its top. No frequencies were calculated. Each energy is a single point on 2 k-points, with a search for lower electronic states, extrapolated from a smearing of 0.01 eV. In the hybrids that search is the program's lighter one. The other methods are such single points on r²SCAN's deciding structures, on 2 k-points, scaled to their own volume of HfO2: HSE06 (510 eV, lengths × 1), DD-PBE0 (510 eV, lengths × 1.001) and PBEsol (510 eV, lengths × 0.9974). Lengths, charges and moments are r²SCAN's. DD-PBE0 is a dielectric-dependent hybrid, whose share of exact exchange, 0.22, is one over r²SCAN's electronic permittivity of the host. The cell's charge is fixed, on a uniform background, with no correction for its images. Levels are means over the k-points, counted from the perfect crystal's valence edge. One with little share near the defect is the host's. The cell's charge bends the bands, and so shifts them by tenths of an eV or more. A route is a chain of hops that carries La on without end, at least partly along the named direction, and its migration barrier is its highest point over that defect's lowest form. A guest and its vacancy or extra atom travel together, within about half the cell's width, so routes on which they part are left out. Of the host's atoms only Hf was sent from site to site, so forms and routes with antisites weren't sought, though any that turned up count. They could raise or lower the barrier. Each migration barrier counts from the lowest state in its own cell, so where the boundary binds the mover it can have a higher one than the crystal and still carry more.", "known_errors": "In random cases with a gap, a second search, twice as hard and on another potential, changed the easiest direction's value by 0.14 eV on average (10% of the mean value), and by over 0.1 eV in 2 of 12, and the other direction's by 0.05 eV on average (3% of the mean value), and by over 0.1 eV in 1 of 10. In tests, mostly of metals' grain boundaries, a new search in a cell of about twice the area changed the easiest direction's value by 0.15 eV on average (8% of the mean value), and by over 0.1 eV in 7 of 12, and the other direction's by 0.13 eV on average (6% of the mean value), and by over 0.1 eV in 3 of 11. One ordered boundary or interface at 0 K isn't a real one, which is more disordered and has many routes.", "lab_check": "This sort missed its lab check, of migration barriers in oxides. The mean error of r²SCAN was 2.69 eV for 6 measured activation energies, none in HfO₂ (75% of their size, with all of ours too low). Differences between movers in one oxide were off by 2.33 eV, or 166% of their measured size. A measured one can include the cost of forming the defect, which a migration barrier doesn't.", "clean_boundary": {"method": "r²SCAN", "crystal": "monoclinic", "disorientation_deg": 91.54, "energy_J_m2": 0.547, "excess_volume_A": 0.09, "roomiest_hole_radius_A": 2.13, "roomiest_hole_radius_in_the_bulk_A": 2.03, "repeat_in_coincidence_cells": 1, "found_by": "A search of 1,166 trials on interatomic potentials, ranked by the learned PET-MAD, varied the grains' slide, the boundary's number of atoms and its repeat, at the crystal's composition. r²SCAN relaxed the lowest candidates, and this is the lowest of those that ended soundly, or the simplest that ties with it. A candidate whose thin grains transformed to their middles fell lower, so this form is metastable in this cell."}, "gap_of_the_perfect_crystal_eV": {"r²SCAN": 4.59, "HSE06": 5.68, "DD-PBE0": 6.15, "PBEsol": 4.0}, "in_the_perfect_crystal": [{"defect": "La as an interstitial, or on a site beside an interstitial Hf atom", "searched": {"PET-MAD": {"starts": 173, "forms": 38, "paths": 323}, "r²SCAN": {"forms": 24, "paths": 5, "further_tops_looked_at": 18}}, "forms": [{"form": "A", "La": {"neighbours_A": {"O": [2.24, 2.34, 2.4, 2.43, 2.44, 2.45, 2.49]}, "next_atom_beyond_those_A": 3.45, "Voronoi_volume_A3": 13.0, "from_the_nearest_Hf_site_A": 0.28, "Bader_charge_e": 2.18}, "Hf_atom_farthest_off_a_site": {"neighbours_A": {"O": [2.0, 2.03, 2.04, 2.08, 2.12, 2.13, 2.46]}, "next_atom_beyond_those_A": 2.87, "Voronoi_volume_A3": 8.7, "from_the_nearest_Hf_site_A": 1.93}, "La_to_that_A": 4.2, "host_atoms_well_off_their_sites": 2, "levels": {"r²SCAN": {"highest_filled": {"eV": -0.02, "share_near_the_defect": 0.17}, "lowest_empty": {"eV": 3.99, "share_near_the_defect": 0.69}}, "HSE06": {"highest_filled": {"eV": -0.01, "share_near_the_defect": 0.19}, "lowest_empty": {"eV": 5.03, "share_near_the_defect": 0.7}}}, "over_the_lowest_form_eV": {"r²SCAN": 0.0}}, {"form": "B", "La": {"neighbours_A": {"O": [2.18, 2.2, 2.23, 2.46, 2.48, 2.52, 2.56], "Hf": [2.69]}, "next_atom_beyond_those_A": 3.14, "Voronoi_volume_A3": 12.0, "from_the_nearest_Hf_site_A": 0.61, "Bader_charge_e": 2.01}, "Hf_atom_farthest_off_a_site": {"neighbours_A": {"O": [1.99, 1.99, 2.06, 2.08, 2.1]}, "next_atom_beyond_those_A": 2.4, "Voronoi_volume_A3": 9.0, "from_the_nearest_Hf_site_A": 2.09}, "La_to_that_A": 2.69, "host_atoms_well_off_their_sites": 1, "levels": {"r²SCAN": {"highest_filled": {"eV": -0.02, "share_near_the_defect": 0.02}, "lowest_empty": {"eV": 3.63, "share_near_the_defect": 0.86}}}, "over_the_lowest_form_eV": {"r²SCAN": 0.96}}, {"form": "C", "La": {"neighbours_A": {"O": [2.17, 2.2, 2.29, 2.3, 2.32]}, "next_atom_beyond_those_A": 2.64, "Voronoi_volume_A3": 11.5, "from_the_nearest_Hf_site_A": 2.22, "Bader_charge_e": 1.87}, "levels": {"r²SCAN": {"highest_filled": {"eV": -0.02, "share_near_the_defect": 0.02}, "lowest_empty": {"eV": 3.47, "share_near_the_defect": 0.78}}}, "over_the_lowest_form_eV": {"r²SCAN": 1.56}}, {"form": "D", "La": {"neighbours_A": {"O": [2.11, 2.2, 2.36, 2.45, 2.5, 2.61], "Hf": [2.67]}, "next_atom_beyond_those_A": 2.91, "Voronoi_volume_A3": 12.5, "from_the_nearest_Hf_site_A": 2.07, "Bader_charge_e": 1.96}, "host_atoms_well_off_their_sites": 1, "levels": {"r²SCAN": {"highest_filled": {"eV": -0.04, "share_near_the_defect": 0.02}, "lowest_empty": {"eV": 4.08, "share_near_the_defect": 0.76}}}, "over_the_lowest_form_eV": {"r²SCAN": 1.81}}], "main_hops": [{"hop": 1, "between_forms": ["B", "D"], "atoms_that_move_A": [["La", 2.08]], "La_at_the_top": {"neighbours_A": {"O": [2.12, 2.19, 2.2]}, "next_atom_beyond_those_A": 2.59, "Voronoi_volume_A3": 13.4, "Bader_charge_e": 1.95}, "levels": {"r²SCAN": {"highest_filled": {"eV": -0.04, "share_near_the_defect": 0.03}, "lowest_empty": {"eV": 3.54, "share_near_the_defect": 0.83}}}, "top_over_its_two_ends_eV": {"r²SCAN": [1.51, 0.65]}, "top_over_the_lowest_form_eV": {"r²SCAN": 2.46}}, {"hop": 2, "between_forms": ["D", "C"], "atoms_that_move_A": [["Hf", 1.7]], "Hf_at_the_top": {"neighbours_A": {"O": [1.92, 1.95, 2.05, 2.09, 2.2]}, "next_atom_beyond_those_A": 2.62, "Voronoi_volume_A3": 10.1, "Bader_charge_e": 2.64}, "levels": {"r²SCAN": {"highest_filled": {"eV": -0.03, "share_near_the_defect": 0.03}, "lowest_empty": {"eV": 3.66, "share_near_the_defect": 0.82}}, "HSE06": {"highest_filled": {"eV": -0.03, "share_near_the_defect": 0.03}, "lowest_empty": {"eV": 4.69, "share_near_the_defect": 0.82}}}, "top_over_its_two_ends_eV": {"r²SCAN": [0.73, 0.98]}, "top_over_the_lowest_form_eV": {"r²SCAN": 2.54}}], "lowest_route_in_any_direction": {"hops_in_a_repeat": 8, "repeat_A": 7.28, "highest_hop": 2, "migration_barrier_eV": {"r²SCAN": 2.54, "HSE06": 2.61, "DD-PBE0": 2.61, "PBEsol": 2.36}}}], "at_the_boundary": [{"defect": "La as an interstitial, or on a site beside an interstitial Hf atom", "searched": {"PET-MAD": {"starts": 266, "forms": 88, "paths": 178}, "r²SCAN": {"forms": 46, "paths": 13, "further_tops_looked_at": 23}}, "forms": [{"form": "A", "La": {"height_A": 1.97, "neighbours_A": {"O": [2.19, 2.35, 2.38, 2.38, 2.57, 2.62, 2.62, 2.62]}, "next_atom_beyond_those_A": 3.17, "Voronoi_volume_A3": 13.1, "from_the_nearest_Hf_site_A": 0.59, "Bader_charge_e": 2.13}, "Hf_atom_farthest_off_a_site": {"height_A": 0.27, "neighbours_A": {"O": [1.94, 2.04, 2.05, 2.12, 2.12, 2.27, 2.44]}, "next_atom_beyond_those_A": 2.92, "Voronoi_volume_A3": 8.9, "from_the_nearest_Hf_site_A": 1.62}, "La_to_that_A": 3.17, "host_atoms_well_off_their_sites": 2, "levels": {"r²SCAN": {"highest_filled": {"eV": 0.2, "share_near_the_defect": 0.0}, "lowest_empty": {"eV": 3.74, "share_near_the_defect": 0.6}}, "HSE06": {"highest_filled": {"eV": 0.22, "share_near_the_defect": 0.0}, "lowest_empty": {"eV": 4.77, "share_near_the_defect": 0.6}}}, "over_the_lowest_form_eV": {"r²SCAN": 0.0}}, {"form": "B", "La": {"height_A": 0.16, "neighbours_A": {"O": [2.21, 2.37, 2.37, 2.38, 2.46, 2.5, 2.52]}, "next_atom_beyond_those_A": 3.3, "Voronoi_volume_A3": 12.8, "from_the_nearest_Hf_site_A": 0.3, "Bader_charge_e": 2.16}, "Hf_atom_farthest_off_a_site": {"height_A": 0.28, "neighbours_A": {"O": [1.94, 2.03, 2.08, 2.12, 2.12, 2.32, 2.33]}, "next_atom_beyond_those_A": 2.94, "Voronoi_volume_A3": 8.9, "from_the_nearest_Hf_site_A": 1.66}, "La_to_that_A": 4.34, "host_atoms_well_off_their_sites": 2, "levels": {"r²SCAN": {"highest_filled": {"eV": 0.2, "share_near_the_defect": 0.0}, "lowest_empty": {"eV": 3.84, "share_near_the_defect": 0.62}}, "HSE06": {"highest_filled": {"eV": 0.22, "share_near_the_defect": 0.0}, "lowest_empty": {"eV": 4.87, "share_near_the_defect": 0.63}}}, "over_the_lowest_form_eV": {"r²SCAN": 0.03}}, {"form": "C", "La": {"height_A": 2.08, "neighbours_A": {"O": [2.17, 2.29, 2.39, 2.43, 2.5, 2.6]}, "next_atom_beyond_those_A": 2.96, "Voronoi_volume_A3": 13.7, "from_the_nearest_Hf_site_A": 0.86, "Bader_charge_e": 2.1}, "Hf_atom_farthest_off_a_site": {"height_A": 0.03, "neighbours_A": {"O": [1.99, 1.99, 2.07, 2.09, 2.11, 2.22, 2.48]}, "next_atom_beyond_those_A": 2.96, "Voronoi_volume_A3": 8.7, "from_the_nearest_Hf_site_A": 2.29}, "La_to_that_A": 3.11, "host_atoms_well_off_their_sites": 1, "levels": {"r²SCAN": {"highest_filled": {"eV": 0.19, "share_near_the_defect": 0.0}, "lowest_empty": {"eV": 3.84, "share_near_the_defect": 0.74}}}, "over_the_lowest_form_eV": {"r²SCAN": 0.76}}, {"form": "D", "La": {"height_A": 1.8, "neighbours_A": {"O": [2.3, 2.31, 2.32, 2.34, 2.34, 2.41, 2.46]}, "next_atom_beyond_those_A": 3.23, "Voronoi_volume_A3": 12.2, "from_the_nearest_Hf_site_A": 0.15, "Bader_charge_e": 2.11}, "Hf_atom_farthest_off_a_site": {"height_A": 0.28, "neighbours_A": {"O": [1.97, 2.07, 2.08, 2.09, 2.14, 2.28, 2.3]}, "next_atom_beyond_those_A": 2.89, "Voronoi_volume_A3": 8.8, "from_the_nearest_Hf_site_A": 1.67}, "La_to_that_A": 5.21, "host_atoms_well_off_their_sites": 2, "levels": {"r²SCAN": {"highest_filled": {"eV": 0.2, "share_near_the_defect": 0.0}, "lowest_empty": {"eV": 3.68, "share_near_the_defect": 0.78}}}, "over_the_lowest_form_eV": {"r²SCAN": 1.32}}, {"form": "E", "La": {"height_A": 1.36, "neighbours_A": {"O": [2.15, 2.21, 2.28, 2.33, 2.49]}, "next_atom_beyond_those_A": 2.79, "Voronoi_volume_A3": 13.0, "from_the_nearest_Hf_site_A": 0.82, "Bader_charge_e": 2.02}, "Hf_atom_farthest_off_a_site": {"height_A": 1.81, "neighbours_A": {"O": [2.01, 2.09, 2.1, 2.12, 2.13, 2.13]}, "next_atom_beyond_those_A": 2.55, "Voronoi_volume_A3": 9.3, "from_the_nearest_Hf_site_A": 2.13}, "La_to_that_A": 2.83, "host_atoms_well_off_their_sites": 2, "levels": {"r²SCAN": {"highest_filled": {"eV": 0.22, "share_near_the_defect": 0.0}, "lowest_empty": {"eV": 3.59, "share_near_the_defect": 0.82}}}, "over_the_lowest_form_eV": {"r²SCAN": 3.32}}, {"form": "F", "La": {"height_A": 1.83, "neighbours_A": {"O": [2.25, 2.3, 2.32, 2.34, 2.36, 2.38, 2.63], "Hf": [2.8]}, "next_atom_beyond_those_A": 3.13, "Voronoi_volume_A3": 12.3, "from_the_nearest_Hf_site_A": 2.02, "Bader_charge_e": 1.96}, "host_atoms_well_off_their_sites": 1, "levels": {"r²SCAN": {"highest_filled": {"eV": 0.23, "share_near_the_defect": 0.0}, "lowest_empty": {"eV": 3.62, "share_near_the_defect": 0.7}}}, "over_the_lowest_form_eV": {"r²SCAN": 3.4}}], "main_hops": [{"hop": 1, "between_forms": ["C", "F"], "atoms_that_move_A": [["Hf", 1.97], ["La", 1.31], ["Hf", 1.29]], "La_at_the_top": {"height_A": 1.96, "neighbours_A": {"O": [2.25, 2.28, 2.33, 2.38, 2.49, 2.57, 2.61]}, "next_atom_beyond_those_A": 2.94, "Voronoi_volume_A3": 13.0, "Bader_charge_e": 2.05}, "levels": {"r²SCAN": {"highest_filled": {"eV": 0.22, "share_near_the_defect": 0.0}, "lowest_empty": {"eV": 3.73, "share_near_the_defect": 0.91}}}, "top_over_its_two_ends_eV": {"r²SCAN": [3.19, 0.55]}, "top_over_the_lowest_form_eV": {"r²SCAN": 3.95}}, {"hop": 2, "between_forms": ["E", "D"], "atoms_that_move_A": [["Hf", 2.01]], "Hf_at_the_top": {"height_A": 1.04, "neighbours_A": {"O": [1.94, 2.02, 2.03, 2.03, 2.13]}, "next_atom_beyond_those_A": 2.69, "Voronoi_volume_A3": 9.9, "Bader_charge_e": 2.57}, "levels": {"r²SCAN": {"highest_filled": {"eV": 0.21, "share_near_the_defect": 0.0}, "lowest_empty": {"eV": 3.31, "share_near_the_defect": 0.89}}, "HSE06": {"highest_filled": {"eV": 0.24, "share_near_the_defect": 0.0}, "lowest_empty": {"eV": 4.31, "share_near_the_defect": 0.89}}}, "top_over_its_two_ends_eV": {"r²SCAN": [0.97, 2.97]}, "top_over_the_lowest_form_eV": {"r²SCAN": 4.29}}], "lowest_route_along_[001]": {"hops_in_a_repeat": 24, "repeat_A": {"[001]": 0.84, "normal to [001]": 7.23}, "highest_hop": 2, "migration_barrier_eV": {"r²SCAN": 4.29, "HSE06": 4.32, "DD-PBE0": 4.29, "PBEsol": 4.07}}, "lowest_route_along_the_normal_to_[001]": {"hops_in_a_repeat": 24, "repeat_A": {"[001]": 0.84, "normal to [001]": 7.23}, "highest_hop": 2, "migration_barrier_eV": {"r²SCAN": 4.29, "HSE06": 4.32, "DD-PBE0": 4.29, "PBEsol": 4.07}}}], "result": {"in the perfect crystal": {"migration_barrier_eV": {"r²SCAN": 2.54, "HSE06": 2.61, "DD-PBE0": 2.61, "PBEsol": 2.36}}, "along [001]": {"migration_barrier_eV": {"r²SCAN": 4.29, "HSE06": 4.32, "DD-PBE0": 4.29, "PBEsol": 4.07}}, "along the normal to [001]": {"migration_barrier_eV": {"r²SCAN": 4.29, "HSE06": 4.32, "DD-PBE0": 4.29, "PBEsol": 4.07}}, "easiest_direction_less_the_perfect_crystal_eV": {"r²SCAN": 1.75, "HSE06": 1.71, "DD-PBE0": 1.68, "PBEsol": 1.71}, "agreement": "The methods agree on the sign. In r²SCAN, HSE06, DD-PBE0 and PBEsol the migration barrier is higher along the boundary. They span 0.07 eV, or 4% of the largest. A charged cell gives no segregation energy, so this doesn't say whether the boundary carries more or less than the crystal. A barrier can be higher only because the defect is bound.", "log10_rates": {"about": "The common logarithm of (kT/h) exp(−E/kT), per second, with that migration barrier as E. The prefactor is assumed, and entropies and correlation are left out, so it may be off by a few powers of ten. It's for a defect that is already there.", "at_400_C": {"easiest direction": {"r²SCAN": -19.0, "HSE06": -19.2, "DD-PBE0": -19.0, "PBEsol": -17.3, "spread": 1.9}, "perfect crystal": {"r²SCAN": -5.9, "HSE06": -6.4, "DD-PBE0": -6.4, "PBEsol": -4.5, "spread": 1.9}}, "at_1000_C": {"easiest direction": {"r²SCAN": -3.6, "HSE06": -3.7, "DD-PBE0": -3.6, "PBEsol": -2.7, "spread": 1.0}, "perfect crystal": {"r²SCAN": 3.4, "HSE06": 3.1, "DD-PBE0": 3.1, "PBEsol": 4.1, "spread": 1.0}}}}, "structures": {"of": "La as an interstitial, or on a site beside an interstitial Hf atom, at the boundary, relaxed in r²SCAN", "cell_A": [[9.7484, 7.2311, 0.0], [-6.1364, 7.2311, 0.0], [0.0, 0.0, 32.7046]], "boundary_at_z_A": 16.35, "symbols": "O O O O O O O O O O O O O O O O O O O O O O O O O O O O O O Hf Hf Hf Hf Hf Hf Hf Hf Hf Hf Hf Hf O O O O O O O O O O O O O O O O O O O O O O O O O O O O O O O O O O O O O O O O O O O O O O O O O O O O O O O O O O O O O O O O O O O O O O O O O O O O O O O O O O O O O O O O O O O O O O O O O O O O O O O O O O O O O O O O O O O O O O O O O O O O O O O O O O O O O O O O O O O O O O O O O O O O O O O O O O O O O O O O O O O O O O O O O O O O O O O O O O O O O O O O O O Hf Hf Hf Hf Hf Hf Hf Hf Hf Hf Hf Hf Hf Hf Hf Hf Hf Hf Hf Hf Hf Hf Hf Hf Hf Hf Hf Hf Hf Hf Hf Hf Hf Hf Hf Hf Hf Hf Hf Hf Hf Hf Hf Hf Hf Hf Hf Hf Hf Hf Hf Hf Hf Hf Hf Hf Hf Hf Hf Hf Hf Hf Hf Hf Hf Hf Hf Hf Hf Hf Hf Hf Hf Hf Hf Hf Hf Hf Hf Hf Hf Hf Hf Hf Hf Hf Hf Hf Hf Hf Hf Hf Hf Hf Hf Hf La", "lowest_form_A": [[3.87, 0.85, 0.01], [1.18, 1.12, 0.36], [-0.11, 6.23, 1.72], [2.53, 6.29, 1.74], [2.33, 3.21, 1.88], [1.91, 6.83, 30.82], [2.95, 2.68, 30.96], [0.32, 2.62, 30.99], [0.76, 4.74, 32.35], [3.45, 4.46, 32.7], [3.03, 8.08, 0.01], [0.34, 8.35, 0.36], [-0.95, 13.46, 1.72], [1.69, 13.52, 1.74], [1.49, 10.44, 1.88], [1.07, 14.06, 30.82], [2.11, 9.91, 30.96], [-0.53, 9.85, 30.99], [-0.08, 11.97, 32.35], [2.61, 11.69, 32.7], [8.32, 8.08, 0.01], [5.64, 8.35, 0.36], [4.35, 13.46, 1.72], [6.98, 13.52, 1.74], [6.78, 10.44, 1.88], [6.36, 14.06, 30.82], [7.4, 9.91, 30.96], [4.77, 9.85, 30.99], [5.22, 11.97, 32.35], [7.9, 11.69, 32.7], [1.39, 6.67, 0.08], [4.88, 0.76, 1.82], [4.46, 4.38, 30.88], [1.81, 3.05, 32.62], [0.55, 13.9, 0.08], [4.03, 8.0, 1.82], [3.61, 11.61, 30.88], [0.97, 10.28, 32.62], [5.84, 13.9, 0.08], [9.33, 8.0, 1.82], [8.91, 11.61, 30.88], [6.26, 10.28, 32.62], [-0.29, 2.84, 2.08], [1.17, 1.02, 3.23], [3.85, 0.56, 3.66], [0.05, 4.76, 3.8], [2.71, 4.75, 3.84], [2.53, 2.61, 5.26], [-0.12, 2.55, 5.3], [1.37, 6.87, 5.44], [4.0, 6.33, 5.96], [0.38, 4.57, 6.74], [3.04, 4.0, 7.3], [0.02, 1.11, 7.44], [2.67, 1.06, 7.48], [1.68, 6.13, 8.82], [4.33, 6.08, 8.93], [1.3, 3.2, 9.02], [3.92, 2.62, 9.62], [0.33, 0.85, 10.42], [2.99, 0.32, 10.95], [4.44, 4.63, 11.08], [1.8, 4.6, 11.08], [1.65, 2.44, 12.47], [4.31, 2.46, 12.6], [0.57, 6.84, 12.48], [3.16, 6.14, 13.14], [4.35, 4.22, 14.63], [1.71, 4.16, 14.37], [1.8, 0.95, 14.63], [4.59, 0.92, 14.62], [2.99, 6.14, 15.96], [0.31, 6.79, 16.58], [0.94, 2.84, 16.34], [3.49, 2.28, 16.73], [4.19, 4.59, 17.97], [1.56, 4.61, 18.0], [2.94, 0.13, 18.08], [5.35, 0.82, 18.6], [3.7, 2.56, 19.52], [1.0, 3.17, 20.01], [4.05, 6.03, 20.13], [1.44, 6.06, 20.34], [2.36, 1.01, 21.6], [5.02, 1.07, 21.64], [2.72, 3.92, 21.78], [0.07, 4.53, 22.36], [3.62, 6.26, 23.08], [0.99, 6.87, 23.7], [4.84, 2.49, 23.79], [2.19, 2.55, 23.82], [2.33, 4.7, 25.23], [-0.31, 4.75, 25.27], [3.52, 0.42, 25.41], [0.87, 0.98, 25.94], [4.49, 2.74, 26.76], [1.85, 3.26, 27.25], [-0.49, 6.19, 27.4], [2.16, 6.24, 27.45], [3.18, 1.14, 28.86], [0.51, 1.15, 28.89], [3.45, 4.19, 29.05], [0.77, 4.64, 29.46], [-0.7, 6.46, 30.62], [-1.13, 10.07, 2.07], [0.33, 8.25, 3.23], [3.0, 7.79, 3.65], [-0.79, 11.99, 3.8], [1.87, 11.98, 3.84], [1.69, 9.84, 5.26], [-0.96, 9.79, 5.29], [0.53, 14.09, 5.44], [3.16, 13.56, 5.96], [-0.46, 11.8, 6.75], [2.18, 11.25, 7.3], [-0.83, 8.34, 7.43], [1.83, 8.31, 7.46], [0.82, 13.37, 8.87], [3.47, 13.31, 8.93], [0.45, 10.44, 9.02], [3.12, 9.87, 9.58], [-0.5, 8.12, 10.33], [2.18, 7.59, 10.81], [3.6, 11.88, 11.09], [0.95, 11.83, 11.07], [0.8, 9.72, 12.46], [3.45, 9.73, 12.58], [-0.35, 13.78, 12.73], [2.36, 13.38, 13.12], [3.52, 11.47, 14.55], [0.95, 11.34, 14.47], [1.14, 8.29, 14.54], [3.68, 8.17, 14.64], [2.25, 13.34, 15.99], [-0.45, 13.74, 16.39], [0.04, 9.63, 16.45], [2.88, 9.73, 16.74], [3.34, 11.83, 18.08], [0.72, 11.74, 18.0], [1.88, 7.55, 18.31], [4.5, 8.04, 18.57], [2.89, 9.82, 19.58], [0.21, 10.37, 20.05], [3.21, 13.38, 20.09], [0.53, 13.3, 20.24], [1.53, 8.26, 21.64], [4.2, 8.28, 21.67], [1.86, 11.22, 21.8], [-0.79, 11.74, 22.34], [2.8, 13.52, 23.07], [0.15, 14.08, 23.68], [3.99, 9.75, 23.77], [1.36, 9.79, 23.84], [1.5, 11.95, 25.23], [-1.16, 11.98, 25.27], [2.7, 7.65, 25.41], [0.04, 8.21, 25.96], [3.65, 9.97, 26.75], [1.01, 10.5, 27.26], [-1.33, 13.42, 27.4], [1.32, 13.47, 27.44], [2.33, 8.37, 28.86], [-0.33, 8.38, 28.9], [2.61, 11.42, 29.05], [-0.08, 11.87, 29.46], [-1.55, 13.69, 30.61], [4.16, 10.07, 2.08], [5.62, 8.25, 3.23], [8.3, 7.79, 3.66], [4.5, 11.99, 3.81], [7.17, 11.98, 3.84], [6.98, 9.84, 5.26], [4.34, 9.79, 5.3], [5.82, 14.09, 5.45], [8.45, 13.56, 5.94], [4.83, 11.8, 6.77], [7.48, 11.25, 7.3], [4.5, 8.34, 7.42], [7.13, 8.3, 7.47], [6.11, 13.37, 8.9], [8.76, 13.31, 8.91], [5.77, 10.41, 9.03], [8.4, 9.85, 9.59], [4.79, 8.1, 10.43], [7.4, 7.55, 10.89], [8.93, 11.86, 11.09], [6.23, 11.79, 11.07], [6.06, 9.65, 12.52], [8.75, 9.61, 12.49], [4.99, 13.82, 12.75], [7.67, 13.3, 13.05], [8.65, 11.1, 14.55], [6.16, 11.44, 14.38], [6.29, 8.15, 14.56], [8.94, 8.13, 14.66], [7.57, 13.27, 15.98], [4.77, 13.58, 16.39], [5.51, 9.87, 16.34], [8.13, 9.68, 16.83], [8.63, 11.95, 18.12], [6.0, 11.74, 18.02], [7.2, 7.5, 18.25], [10.14, 8.12, 18.23], [8.18, 9.78, 19.57], [5.5, 10.34, 20.01], [8.52, 13.31, 20.22], [5.86, 13.32, 20.21], [6.81, 8.23, 21.62], [9.47, 8.3, 21.62], [7.16, 11.2, 21.79], [4.5, 11.76, 22.29], [8.09, 13.51, 23.11], [5.44, 14.08, 23.67], [9.29, 9.73, 23.77], [6.64, 9.78, 23.82], [6.79, 11.94, 25.23], [4.14, 11.99, 25.26], [7.98, 7.65, 25.41], [5.33, 8.21, 25.94], [8.94, 9.97, 26.75], [6.3, 10.49, 27.25], [3.96, 13.42, 27.4], [6.61, 13.47, 27.44], [7.63, 8.37, 28.87], [4.97, 8.38, 28.9], [7.9, 11.42, 29.05], [5.22, 11.87, 29.46], [3.75, 13.69, 30.61], [3.91, 4.57, 2.04], [1.3, 6.49, 3.43], [1.27, 3.03, 3.59], [3.96, 4.32, 5.49], [3.9, 0.89, 5.67], [1.3, 2.77, 7.0], [0.4, 6.58, 7.17], [3.92, 0.62, 9.12], [3.03, 4.42, 9.28], [0.45, 6.32, 10.56], [0.38, 2.87, 10.77], [3.03, 4.14, 12.68], [3.12, 0.57, 12.96], [0.38, 2.51, 14.13], [4.64, 0.51, 16.62], [1.77, 1.03, 16.66], [2.75, 4.18, 16.23], [-0.05, 2.99, 18.23], [0.3, 6.22, 18.64], [2.77, 4.34, 19.8], [3.67, 0.57, 20.05], [0.1, 6.53, 21.96], [0.98, 2.75, 22.06], [3.56, 0.84, 23.43], [3.62, 4.26, 23.61], [0.9, 2.98, 25.5], [0.96, 6.42, 25.72], [3.54, 4.52, 27.04], [4.44, 0.73, 27.22], [0.88, 6.65, 29.11], [1.75, 2.89, 29.26], [4.35, 0.95, 30.67], [3.07, 11.8, 2.04], [0.46, 13.72, 3.44], [0.43, 10.26, 3.6], [3.12, 11.56, 5.5], [3.06, 8.12, 5.65], [0.46, 10.01, 7.0], [-0.43, 13.8, 7.19], [3.12, 7.86, 9.05], [2.18, 11.66, 9.28], [-0.43, 13.53, 10.64], [-0.48, 10.1, 10.77], [2.16, 11.39, 12.7], [2.27, 7.96, 12.8], [-0.39, 9.79, 14.22], [-1.38, 13.64, 14.54], [2.13, 7.93, 16.29], [1.86, 11.42, 16.29], [-0.74, 10.18, 18.31], [-0.66, 13.51, 18.43], [1.93, 11.59, 19.81], [2.86, 7.83, 20.05], [-0.75, 13.72, 21.91], [0.16, 9.96, 22.1], [2.74, 8.06, 23.44], [2.78, 11.51, 23.61], [0.06, 10.21, 25.51], [0.11, 13.65, 25.7], [2.7, 11.75, 27.04], [3.6, 7.96, 27.22], [0.04, 13.88, 29.1], [0.91, 10.12, 29.26], [3.5, 8.18, 30.67], [8.36, 11.8, 2.04], [5.76, 13.72, 3.44], [5.72, 10.26, 3.6], [8.42, 11.55, 5.5], [8.36, 8.12, 5.66], [5.76, 10.01, 7.0], [4.86, 13.81, 7.21], [8.38, 7.84, 9.1], [7.48, 11.64, 9.29], [4.89, 13.54, 10.66], [4.82, 10.11, 10.78], [7.42, 11.33, 12.7], [7.47, 7.88, 12.86], [4.87, 9.84, 14.3], [3.92, 13.54, 14.5], [7.4, 7.84, 16.26], [7.1, 11.34, 16.22], [4.52, 10.06, 18.18], [4.65, 13.32, 18.48], [7.2, 11.58, 19.8], [8.04, 7.81, 20.08], [4.54, 13.77, 21.91], [5.43, 9.98, 22.06], [8.01, 8.07, 23.44], [8.07, 11.5, 23.62], [5.36, 10.21, 25.5], [5.41, 13.65, 25.7], [8.0, 11.75, 27.04], [8.9, 7.96, 27.22], [5.33, 13.88, 29.1], [6.2, 10.12, 29.26], [8.8, 8.18, 30.68], [-0.1, 5.99, 14.38]], "top_of_the_easiest_route_A": [[3.87, 0.85, 0.01], [1.18, 1.12, 0.36], [-0.11, 6.23, 1.72], [2.53, 6.29, 1.74], [2.33, 3.21, 1.88], [1.91, 6.83, 30.82], [2.95, 2.68, 30.96], [0.32, 2.62, 30.99], [0.76, 4.74, 32.35], [3.45, 4.46, 32.7], [3.03, 8.08, 0.01], [0.34, 8.35, 0.36], [-0.95, 13.46, 1.72], [1.69, 13.52, 1.74], [1.49, 10.44, 1.88], [1.07, 14.06, 30.82], [2.11, 9.91, 30.96], [-0.53, 9.85, 30.99], [-0.08, 11.97, 32.35], [2.61, 11.69, 32.7], [8.32, 8.08, 0.01], [5.64, 8.35, 0.36], [4.35, 13.46, 1.72], [6.98, 13.52, 1.74], [6.78, 10.44, 1.88], [6.36, 14.06, 30.82], [7.4, 9.91, 30.96], [4.77, 9.85, 30.99], [5.22, 11.97, 32.35], [7.9, 11.69, 32.7], [1.39, 6.67, 0.08], [4.88, 0.76, 1.82], [4.46, 4.38, 30.88], [1.81, 3.05, 32.62], [0.55, 13.9, 0.08], [4.03, 8.0, 1.82], [3.61, 11.61, 30.88], [0.97, 10.28, 32.62], [5.84, 13.9, 0.08], [9.33, 8.0, 1.82], [8.91, 11.61, 30.88], [6.26, 10.28, 32.62], [-0.29, 2.84, 2.09], [1.18, 1.02, 3.24], [3.86, 0.57, 3.65], [0.07, 4.77, 3.81], [2.74, 4.76, 3.84], [2.55, 2.63, 5.27], [-0.09, 2.58, 5.31], [1.4, 6.88, 5.45], [4.04, 6.35, 5.96], [0.41, 4.6, 6.77], [3.06, 4.05, 7.3], [0.06, 1.15, 7.45], [2.72, 1.1, 7.47], [1.73, 6.18, 8.89], [4.39, 6.09, 8.94], [1.34, 3.25, 9.05], [4.04, 2.69, 9.59], [0.39, 0.93, 10.4], [3.01, 0.42, 10.82], [4.51, 4.72, 11.13], [1.9, 4.61, 11.12], [1.77, 2.55, 12.59], [4.47, 2.45, 12.44], [0.51, 6.95, 12.6], [2.76, 5.96, 13.62], [4.86, 4.43, 14.17], [2.6, 3.55, 14.86], [1.86, 0.76, 14.52], [4.31, 1.41, 14.66], [3.38, 6.03, 16.12], [0.76, 6.53, 16.52], [1.01, 2.17, 16.4], [3.71, 2.37, 17.11], [4.31, 4.49, 18.21], [1.5, 4.49, 17.89], [2.32, 0.52, 18.4], [5.07, 0.62, 18.56], [3.8, 2.54, 19.76], [1.06, 2.98, 19.92], [3.94, 6.15, 20.05], [1.32, 6.05, 20.17], [2.28, 0.98, 21.65], [4.96, 0.99, 21.7], [2.58, 4.0, 21.75], [-0.05, 4.46, 22.27], [3.59, 6.25, 23.1], [0.95, 6.79, 23.68], [4.77, 2.48, 23.8], [2.13, 2.54, 23.79], [2.29, 4.68, 25.22], [-0.35, 4.72, 25.27], [3.47, 0.41, 25.42], [0.83, 0.95, 25.93], [4.46, 2.72, 26.77], [1.82, 3.24, 27.25], [-0.52, 6.17, 27.41], [2.13, 6.22, 27.45], [3.15, 1.13, 28.87], [0.49, 1.14, 28.9], [3.44, 4.18, 29.05], [0.76, 4.63, 29.47], [-0.71, 6.46, 30.63], [-1.13, 10.07, 2.09], [0.34, 8.25, 3.24], [3.02, 7.8, 3.66], [-0.77, 12.0, 3.81], [1.9, 11.99, 3.84], [1.72, 9.86, 5.25], [-0.94, 9.81, 5.29], [0.56, 14.12, 5.45], [3.2, 13.59, 5.95], [-0.41, 11.83, 6.74], [2.26, 11.26, 7.3], [-0.76, 8.38, 7.41], [1.88, 8.33, 7.48], [0.89, 13.41, 8.89], [3.52, 13.37, 8.92], [0.52, 10.52, 8.99], [3.12, 9.85, 9.66], [-0.34, 8.17, 10.28], [2.4, 7.43, 10.99], [3.69, 11.9, 11.02], [1.02, 11.86, 11.09], [1.0, 9.68, 12.39], [3.58, 9.66, 12.58], [-0.4, 14.01, 12.71], [2.35, 13.41, 13.15], [4.03, 11.62, 14.14], [1.36, 11.21, 14.44], [1.2, 8.36, 14.75], [3.81, 8.19, 14.68], [2.39, 13.36, 15.95], [-0.28, 13.02, 16.32], [-0.12, 10.26, 16.32], [2.73, 9.89, 16.69], [3.26, 11.86, 18.11], [0.69, 11.73, 18.26], [1.47, 7.96, 18.38], [4.08, 7.95, 18.06], [2.94, 9.84, 19.65], [0.3, 10.18, 20.15], [3.09, 13.37, 20.15], [0.43, 13.35, 20.2], [1.46, 8.18, 21.65], [4.11, 8.26, 21.65], [1.73, 11.25, 21.89], [-0.91, 11.7, 22.26], [2.78, 13.5, 23.14], [0.1, 14.02, 23.66], [3.94, 9.71, 23.78], [1.3, 9.74, 23.87], [1.45, 11.92, 25.24], [-1.2, 11.96, 25.26], [2.64, 7.62, 25.42], [-0.01, 8.18, 25.95], [3.62, 9.95, 26.76], [0.98, 10.48, 27.27], [-1.36, 13.4, 27.4], [1.29, 13.46, 27.44], [2.31, 8.36, 28.87], [-0.35, 8.37, 28.9], [2.59, 11.41, 29.05], [-0.08, 11.86, 29.47], [-1.55, 13.69, 30.63], [4.16, 10.07, 2.09], [5.63, 8.25, 3.24], [8.31, 7.8, 3.66], [4.53, 12.0, 3.81], [7.19, 11.99, 3.84], [7.01, 9.86, 5.26], [4.36, 9.8, 5.31], [5.85, 14.12, 5.44], [8.49, 13.58, 5.96], [4.89, 11.84, 6.74], [7.53, 11.24, 7.3], [4.52, 8.36, 7.44], [7.17, 8.33, 7.48], [6.18, 13.39, 8.85], [8.82, 13.35, 8.93], [5.78, 10.48, 9.02], [8.44, 9.91, 9.67], [4.93, 8.15, 10.33], [7.52, 7.58, 10.95], [9.01, 11.93, 11.1], [6.31, 11.82, 11.06], [6.19, 9.69, 12.54], [8.86, 9.74, 12.64], [4.93, 13.95, 12.59], [7.55, 13.42, 13.0], [9.78, 11.62, 14.52], [6.78, 11.23, 14.48], [6.44, 8.08, 14.82], [8.99, 8.18, 14.6], [7.47, 13.52, 16.26], [4.88, 13.6, 16.4], [5.4, 10.14, 16.35], [8.2, 9.88, 16.6], [8.59, 11.85, 18.05], [5.9, 11.81, 18.16], [6.77, 7.72, 18.18], [9.32, 7.91, 18.19], [8.2, 9.82, 19.53], [5.51, 10.16, 19.97], [8.4, 13.23, 20.22], [5.73, 13.27, 20.25], [6.75, 8.22, 21.63], [9.39, 8.28, 21.6], [7.05, 11.17, 21.82], [4.39, 11.7, 22.24], [8.06, 13.46, 23.14], [5.42, 14.01, 23.67], [9.24, 9.7, 23.77], [6.58, 9.75, 23.83], [6.75, 11.91, 25.24], [4.11, 11.96, 25.28], [7.92, 7.64, 25.4], [5.28, 8.18, 25.94], [8.92, 9.95, 26.75], [6.28, 10.47, 27.26], [3.94, 13.41, 27.41], [6.59, 13.45, 27.45], [7.61, 8.36, 28.86], [4.94, 8.37, 28.9], [7.89, 11.41, 29.05], [5.21, 11.86, 29.47], [3.75, 13.69, 30.62], [3.92, 4.57, 2.03], [1.32, 6.5, 3.44], [1.29, 3.03, 3.6], [4.0, 4.35, 5.49], [3.94, 0.91, 5.65], [1.33, 2.81, 7.01], [0.45, 6.6, 7.21], [4.01, 0.67, 9.06], [3.07, 4.46, 9.27], [0.53, 6.37, 10.68], [0.44, 2.92, 10.83], [3.23, 4.12, 12.64], [3.04, 0.74, 12.8], [0.58, 2.43, 14.39], [2.73, 0.79, 16.4], [4.23, 4.02, 16.21], [0.06, 2.85, 18.1], [0.12, 6.2, 18.51], [2.69, 4.26, 19.71], [3.53, 0.49, 20.06], [0.02, 6.47, 21.93], [0.92, 2.71, 22.03], [3.51, 0.79, 23.43], [3.54, 4.24, 23.57], [0.87, 2.96, 25.49], [0.91, 6.39, 25.71], [3.51, 4.5, 27.03], [4.41, 0.71, 27.21], [0.86, 6.64, 29.11], [1.74, 2.88, 29.26], [4.34, 0.95, 30.66], [3.08, 11.8, 2.03], [0.48, 13.73, 3.44], [0.44, 10.27, 3.59], [3.16, 11.58, 5.48], [3.09, 8.13, 5.66], [0.51, 10.04, 6.98], [-0.39, 13.83, 7.2], [3.17, 7.87, 9.1], [2.26, 11.69, 9.27], [-0.33, 13.59, 10.64], [-0.36, 10.14, 10.74], [2.37, 11.43, 12.67], [2.28, 7.98, 12.92], [-0.15, 9.86, 14.1], [-1.13, 13.77, 14.58], [2.43, 7.96, 16.59], [1.64, 11.59, 16.46], [-0.71, 9.82, 18.49], [-0.75, 13.47, 18.48], [1.91, 11.57, 19.91], [2.69, 7.84, 20.05], [-0.82, 13.72, 21.91], [0.07, 9.92, 22.16], [2.67, 8.03, 23.44], [2.74, 11.48, 23.64], [0.01, 10.2, 25.53], [0.07, 13.62, 25.7], [2.68, 11.73, 27.05], [3.57, 7.94, 27.21], [0.02, 13.87, 29.1], [0.89, 10.11, 29.27], [3.5, 8.18, 30.66], [8.37, 11.8, 2.03], [5.77, 13.73, 3.44], [5.74, 10.26, 3.6], [8.45, 11.58, 5.48], [8.39, 8.14, 5.66], [5.78, 10.03, 7.0], [4.9, 13.84, 7.19], [8.44, 7.91, 9.11], [7.53, 11.7, 9.25], [4.92, 13.59, 10.59], [4.89, 10.11, 10.8], [7.55, 11.42, 12.6], [7.58, 7.97, 12.93], [5.05, 9.91, 14.32], [4.02, 13.63, 14.5], [7.78, 7.92, 16.46], [7.03, 11.54, 16.49], [4.43, 10.14, 18.2], [4.5, 13.51, 18.45], [7.16, 11.53, 19.85], [7.98, 7.84, 19.98], [4.47, 13.73, 21.92], [5.36, 9.93, 22.06], [7.96, 8.04, 23.41], [8.02, 11.45, 23.62], [5.32, 10.18, 25.51], [5.37, 13.62, 25.7], [7.97, 11.73, 27.04], [8.86, 7.94, 27.2], [5.32, 13.88, 29.1], [6.19, 10.11, 29.26], [8.79, 8.18, 30.66], [1.7, 5.22, 15.31], [-0.72, 6.71, 14.64]]}, "run_times": ["search for forms and paths on the learned potential PET-MAD (325 atoms): 22,350 s on 16 vCPUs (AMD EPYC).", "r²SCAN relaxations of forms, paths and saddles in the DFT code, 73 runs (325 atoms): 26 to 196 s each on one H100.", "search for forms and paths on the learned potential PET-MAD, 15 runs (241 to 325 atoms): 3 to 18,171 s each on 8 vCPUs (AMD EPYC, AMD EPYC 9755, Intel Xeon).", "r²SCAN single point, with a search for lower electronic states, in the DFT code, 15 runs (240 to 325 atoms): 27 to 54 s each on one H100.", "HSE06 stresses of the perfect crystal, for its lattice, in the DFT code (12 atoms): 42 s on 16 vCPUs (AMD EPYC).", "HSE06 single point, with a search for lower electronic states, in the DFT code, 5 runs (241 to 325 atoms): 84 to 158 s each on one H100.", "r²SCAN electronic permittivity of the perfect crystal (12 atoms): 29 s on 16 vCPUs (AMD EPYC).", "DD-PBE0 stresses of the perfect crystal, for its lattice, in the DFT code (12 atoms): 34 s on 16 vCPUs (AMD EPYC).", "DD-PBE0 single point, with a search for lower electronic states, in the DFT code, 5 runs (241 to 325 atoms): 99 to 203 s each on one H100.", "PBEsol stresses of the perfect crystal, for its lattice, in the DFT code (12 atoms): 10 s on 16 vCPUs (AMD EPYC).", "PBEsol single point, with a search for lower electronic states, in the DFT code, 5 runs (241 to 325 atoms): 19 to 28 s each on one H100.", "r²SCAN single point, with a search for lower electronic states, in the DFT code (324 atoms): 47 s on one H200.", "HSE06 single point, with a search for lower electronic states, in the DFT code, 2 runs (240 to 324 atoms): 86 to 142 s each on one H200.", "DD-PBE0 single point, with a search for lower electronic states, in the DFT code, 2 runs (240 to 324 atoms): 99 to 173 s each on one H200.", "PBEsol single point, with a search for lower electronic states, in the DFT code, 2 runs (240 to 324 atoms): 21 to 27 s each on one H200.", "r²SCAN band edges of the perfect crystal (12 atoms): 5 s on 16 vCPUs (AMD EPYC).", "HSE06 band edges of the perfect crystal (12 atoms): 14 s on 16 vCPUs (AMD EPYC).", "DD-PBE0 band edges of the perfect crystal (12 atoms): 16 s on 16 vCPUs (AMD EPYC).", "PBEsol band edges of the perfect crystal (12 atoms): 4 s on 16 vCPUs (AMD EPYC).", "r²SCAN relaxations of forms, paths and saddles in the DFT code, 70 runs (241 atoms): 139 to 2,853 s each on 16 vCPUs (AMD EPYC 9755, Intel Xeon 6975P-C, Intel Xeon Platinum 8259CL, Intel Xeon Platinum 8488C)."]}